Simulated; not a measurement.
{"formula": "PtAu3", "space_group": "C2/m", "property": "optical response and colour of a metal", "method": {"name": "r²SCAN", "program": "dft", "known_error": "In our tests on 21 metals, its reflectance near 633 nm missed the measured one by 4 percentage points in the median, but by 19 to 28 in copper, TiN and AuAl₂, and in an earlier test by 38 in VN."}, "notes": ["The spectrum is that of independent particles, without local fields or spin–orbit coupling. The free electrons' damping isn't calculated, but taken as 0.1 eV. The transitions between bands are smeared by 0.1 eV, and their lifetimes, which would smooth peaks and dips, are left out.", "A reflectance is a flat surface's at normal incidence, and the colour is that of its mirror reflection in daylight. They and ε are means over polarisations. The film is free-standing and has that mean ε, and the sunlight is AM1.5G. The sphere is far smaller than the wavelength, and a value for a range is a mean over photon energy.", "r²SCAN puts the filled d bands of Au too high, so any transitions from them begin too low, in a true metal by some tenths of an eV.", "The lowest plasmon is taken as the first energy at which ε₁ rises through zero with an ε₂ under 2, or under 5 if that zero is sharp. The strongest peak of energy loss can lie far higher. Over 8 eV ε₁ often grazes zero, so the plasmon can be many eV wide, and another zero could have counted. Its energy hasn't been tested against measurement."], "values": {"unscreened_plasma_energy_of_free_electrons_eV": 6.93, "least_unscreened_plasma_energy_over_polarisations_eV": 6.68, "polarisation_of_plasmon_and_onset": "none, as they are those of the mean ε", "lowest_plasmon_eV": 23.8, "interband_onset_eV": null, "reflectance_percent": {"450 nm": 54, "550 nm": 58, "633 nm": 63, "650 nm": 64}, "permittivity_at_633_nm": {"ε1": -8.8, "ε2": 16}, "interband_ε2": {"0.5 eV": 23, "0.75 eV": 19, "1 eV": 26, "1.25 eV": 24, "1.5 eV": 20, "2 eV": 15, "3 eV": 9.7, "5 eV": 5.5}, "plasmonic_quality_−ε1/ε2_at_633_nm": 0.56, "colour_CIELAB": {"L*": 81, "a*": 2, "b*": 4, "C*": 4}, "sunlight_absorbed_by_an_opaque_piece_percent": 32, "daylight_through_a_10_nm_film_percent": 29, "width_of_hyperbolic_range_eV": 0.0, "absorption_of_a_small_sphere_in_water_um2_per_um3": {"400 to 700 nm": 21, "700 to 1350 nm": 4.5}, "mean_interband_ε2_from_800_to_2500_nm": 22}, "structure": {"cell": {"a": 9.522, "b": 2.912, "c": 4.959, "beta": 100.56}, "sites": [["Pt", "2a", 0, 0, 0], ["Au", "2d", 0, 0.5, 0.5], ["Au", "4i", 0.2532, 0, 0.7536]], "relaxed_in": "r²SCAN", "starting_structure": "a calculated one from the Alexandria database"}, "ground_state": {"method": "r²SCAN", "program": "dft", "energy_above_hull_meV_per_atom": 22, "magnetic_order": "none"}, "notes_on_the_results": {"notes": ["The free electrons' plasma energy is 6.93 eV (7.3 at 4° from a, 6.8 nearly perpendicular to the ab plane and 6.7 along b). The mean ε₁ first rises through zero at 5.26 eV, but with an ε₂ of 5.1 that is too damped to count as a plasmon. The lowest zero that is sharp, or has little loss, is the plasmon at 23.80 eV.", "Up to 8 eV, the mean ε₂ of the transitions between bands has a local peak of 26 at 1.1 eV. It is already over 1 at 0.3 eV, the lowest energy that is looked at, so no onset is given. A clear window, in which it stays under 1 just above the plasmon, is looked for only where the plasmon lies under 5 eV.", "At 633 nm, depending on the polarisation, the reflectance runs from 62 to 64%, a contrast of 2 points.", "The absorption of a small sphere of it in water has no strong, clear peak between 0.5 and 5 eV, but rises to 73 μm² per μm³ by 5 eV. The sphere's plasmon needs ε₁ near −3.5 and a small ε₂.", "From 5.09 eV to 5.49 eV, ε₁ is negative for one polarisation and positive for another. But to count as hyperbolic it has to be larger in size than ε₂ in both, and no such range is 0.05 eV wide. Within that stretch it comes nearest at 5.29 eV, where ε is −0.34 + 5.1i along b and 0.34 + 5.0i at 13° from a."]}, "run_times": {"this_property": ["r²SCAN single point with independent-particle optics (4 atoms, 972 k-points, 66 bands, k·p interpolation between the k-points): 82 s on 4 vCPUs (AMD EPYC)."]}}